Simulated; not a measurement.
{"formula": "Ti6Nb2Bi", "space_group": "P2_1/m", "property": "magnetic ground state among collinear orders", "method": {"name": "r²SCAN", "program": "dft", "known_error": "On metals with no moment on V to Ni or in an f shell in our tests, it told rightly whether a magnet has a net moment or is an antiferromagnet in 4 of 7, gave moments to 7 of 18 that have no magnetic order, and made weak magnets' moments several times too large. Its competing phases and elements may have used any of our builds. Put on one zero, their energies agreed within 0.13 meV per atom in nine of ten, but about one magnetic run in fifty ended in another state."}, "notes": ["The moments are spins alone, and a site's is that within a sphere whose radius is about 0.4 of its atom's shortest bond.", "A label such as Ti1 counts that element's sites, in the structure's order.", "The values with spin–orbit coupling rest on a further run, with no atom moved and the spins started along c. All the others leave it out.", "r²SCAN can give a metal moments that are too large, or that the real one lacks, and can choose the wrong order."], "caution": "Some of these results are doubtful; see the notes after them.", "structure": {"cell": {"a": 7.249, "b": 4.629, "c": 10.066, "beta": 102.39}, "sites": [["Ti", "2e", 0.002, 0.25, 0.0725], ["Ti", "2e", 0.0133, 0.25, 0.4262], ["Ti", "2e", 0.3295, 0.25, 0.9818], ["Ti", "2e", 0.3447, 0.25, 0.6243], ["Ti", "2e", 0.6765, 0.25, 0.5349], ["Ti", "2e", 0.9877, 0.25, 0.7563], ["Nb", "2e", 0.3177, 0.25, 0.3019], ["Nb", "2e", 0.664, 0.25, 0.8578], ["Bi", "2e", 0.6746, 0.25, 0.1973]], "relaxed_in": "r²SCAN", "starting_structure": "a calculated one from the Alexandria database"}, "values": {"magnetic_order": "antiferromagnetic", "kind_of_order_is_decided_in_this_method": true, "net_moment_μB_per_formula_unit": 0.0, "site_moments_μB": {"Ti1": [0.68, -0.68], "Ti2": [0.78, -0.78], "Ti3": [0.77, -0.77], "Ti4": [0.95, -0.95], "Ti5": [0.83, -0.83], "Ti6": [0.74, -0.74], "Nb1": [0.49, -0.49]}, "with_spin_orbit": {"sizes_of_spin_moments_μB": {"Ti": {"from": 0.68, "to": 0.95}, "Nb": {"from": 0.0, "to": 0.49}}}, "without_it_on_the_same_k_points": {"sizes_of_spin_moments_μB": {"Ti": {"from": 0.68, "to": 0.95}, "Nb": {"from": 0.0, "to": 0.49}}}, "list_of_orders": [{"order": "the ground state's order (spins opposed in all of the Ti1–Ti1 pairs at 2.69 Å, none of the Ti4–Ti5 pairs at 2.72 Å, none of the Ti1–Ti3 pairs at 2.74 Å, all of the Ti2–Ti4 pairs at 2.78 Å and none of the Ti2–Ti2 pairs at 2.78 Å)", "energy_meV_per_magnetic_atom": -8.2}, {"order": "spins opposed in none of the Ti1–Ti1 pairs at 2.69 Å, none of the Ti4–Ti5 pairs at 2.72 Å, all of the Ti2–Ti4 pairs at 2.78 Å and none of the Ti2–Ti2 pairs at 2.78 Å (0.4 to 0.8 μB on only 5/6 of the Ti)", "energy_meV_per_magnetic_atom": 0}, {"order": "spins opposed in none of the Ti1–Ti1 pairs at 2.69 Å, none of the Ti4–Ti5 pairs at 2.72 Å, all of the Ti1–Ti3 pairs at 2.74 Å, all of the Ti2–Ti4 pairs at 2.78 Å and none of the Ti2–Ti2 pairs at 2.78 Å (0.2 to 0.8 μB on only 11/12 of the Ti and 0.4 μB on Nb)", "energy_meV_per_magnetic_atom": 0.0}]}, "ground_state": {"method": "r²SCAN", "program": "dft", "energy_above_hull_meV_per_atom": 43}, "notes_on_the_results": {"notes": ["By their coarse meshes of k-points, the list's energies can be several meV off.", "Spins are opposed in all of the Ti1–Ti1 pairs at 2.73 Å and in none of the Ti4–Ti5 pairs at 2.74 Å.", "This is the lowest state found from 50 collinear starts. The list's distances and energies, per magnetic atom, are from rougher runs with fewer k-points, on the structure relaxed from parallel spins. With the two compared states relaxed and with the full k-points, this state lies 11.6 meV per magnetic atom below the state that parallel spins led to. Some spins of a parallel start turned over by themselves, so there is no relaxed parallel state to compare with. The list leaves out further states, from +5.2 up. The atoms that count as magnetic here are all of the Ti and half of the Nb."]}}